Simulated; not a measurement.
{"formula": "ScPd4Au3", "space_group": "I4/mmm", "property": "Mössbauer parameters", "of": {"nucleus": "197Au"}, "method": {"name": "r²SCAN", "program": "dft", "known_error": "Those of linear gold(I) were 11 to 38% too small, and those of square-planar gold(III) up to 1.9 mm/s off, most of all where the measured one is near zero."}, "notes": ["Spin–orbit coupling is left out, which can move the gradients at and beside Au. In our tests it moved some heavy elements' by next to nothing, and Bi's in Bi₂Se₃ by over half.", "The line was fitted to shifts from −1.47 to +2.45 mm/s, so one outside that range may be further off."], "structure": {"cell": {"a": 4.131, "c": 15.26}, "sites": [["Sc", "2a", 0, 0, 0], ["Pd", "8g", 0, 0.5, 0.1228], ["Au", "2b", 0, 0, 0.5], ["Au", "4e", 0, 0, 0.2521]], "relaxed_in": "r²SCAN", "starting_structure": "a calculated one from the Alexandria database"}, "values": {"sites": {"Au1": {"isomer_shift_mm_per_s": null, "quadrupole_splitting_mm_per_s": -1.3, "Vzz_1e21_V_per_m2": -12.2, "asymmetry": 0, "Vzz_axis": "along c"}, "Au2": {"isomer_shift_mm_per_s": null, "quadrupole_splitting_mm_per_s": 0.08, "Vzz_1e21_V_per_m2": 0.73, "asymmetry": 0, "Vzz_axis": "along c"}}}, "ground_state": {"method": "r²SCAN", "program": "dft", "energy_above_hull_meV_per_atom": 9, "magnetic_order": "none"}, "notes_on_the_results": {"notes": ["The parameters are for atoms at rest. Velocities are for the γ ray of 77.3 keV. The splitting has the sign of eQVzz, for the ground level's tabulated quadrupole moment Q of +547 mb (Stone, IAEA, INDC(NDS)-0833, 2021). A site's number counts its element's sites in the structure's order.", "At Au1 the isomer shift comes out as +2.97 mm/s.", "At Au2 the isomer shift comes out as +0.66 mm/s.", "By Löwdin's projections in the DFT code, Au1's d orbitals hold 9.64 electrons, and dxy + dx²−y² − (dxz + dyz)/2 − dz² is −0.03, with z along the axis of Vzz; Au2's d orbitals hold 9.75 electrons, and dxy + dx²−y² − (dxz + dyz)/2 − dz² is +0.01, with z along the axis of Vzz. These counts move charge from anions to cations, so they compare only between sites with like neighbours, and to about 0.03 electron. A positive imbalance makes Vzz more positive, but uneven p orbitals, which aren't counted, often outweigh it.", "The isomer shift is against a source in Pt, from the density at the nucleus by a straight line that is fitted to the measured shifts of 12 sites. It misses those by nearly a fifth of their range, so the shift isn't given as a value."]}, "run_times": {"this_property": ["r²SCAN single point with electric field gradients (8 atoms, 3,087 k-points): 37 s on 4 vCPUs (Intel Xeon).", "r²SCAN single point with electric field gradients on a coarser k-mesh as a check (8 atoms, 1,728 k-points): 54 s on 4 vCPUs (Intel Xeon).", "r²SCAN single point (8 atoms, 800 k-points): 22 s on 4 vCPUs (AMD EPYC).", "Together these used 7.5 vCPU-minutes."]}}